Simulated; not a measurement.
{"formula": "NaMgCrF6", "space_group": "P-31c", "property": "electric field gradients and quadrupole couplings", "method": {"name": "r²SCAN+U (U = 1 eV on Cr)", "program": "dft", "known_error": "In our tests on 74 crystals, none a known magnet or with a U, 83 quadrupole couplings lay typically 10% from the measured ones, but small ones can be far off, and in four salts with nearly degenerate d orbitals Fe's Mössbauer splittings were mostly 1.6 to 3 times too large."}, "notes": ["The gradients are for atoms at rest. Vzz is the tensor's principal value of largest size. A coupling is the size of eQVzz/h, for the isotope's tabulated quadrupole moment Q (Stone, IAEA, INDC(NDS)-0833, 2021).", "The gradients are those of the magnetic state, whose order, uneven filling of the orbitals or slight distortion can give a site a gradient or an asymmetry that the structure's symmetry forbids. Where it makes a site's atoms differ, the largest is given. An NQR line leaves out the hyperfine field of that order, which would split it.", "The remaining notes are on the crystal's structure and ground state.", "In our tests on five chlorides and bromides, the gap in r²SCAN with a U was up to 1.5 eV too narrow. We have tested no fluoride, whose gap may be several eV too narrow.", "r²SCAN+U can choose the wrong magnetic order, or give one to a crystal that really has none."], "caution": "The crystal's structure or ground state is in some doubt; see the notes after the results.", "structure": {"cell": {"a": 5.167, "c": 9.629}, "sites": [["Na", "2b", 0, 0, 0], ["Mg", "2c", "1/3", "2/3", 0.25], ["Cr", "2d", "2/3", "1/3", 0.25], ["F", "12i", 0.0106, 0.3668, 0.6422]], "relaxed_in": "r²SCAN+U (U = 1 eV on Cr)", "starting_structure": "a calculated one from the Alexandria database"}, "values": {"sites": {"Na": {"Vzz_1e21_V_per_m2": -0.113, "asymmetry": 0.0, "Vzz_axis": "along c", "isotope": "23Na", "quadrupole_coupling_size_MHz": 0.283, "highest_NQR_line_MHz": 0.141}, "Mg": {"Vzz_1e21_V_per_m2": 0.71, "asymmetry": 0.0, "isotope": "25Mg", "quadrupole_coupling_size_MHz": 3.41, "highest_NQR_line_MHz": 1.02}, "Cr": {"Vzz_1e21_V_per_m2": 0.82, "asymmetry": 0.0, "isotope": "53Cr", "quadrupole_coupling_size_MHz": 2.96, "highest_NQR_line_MHz": 1.48}, "F": {"Vzz_1e21_V_per_m2": 7.21, "asymmetry": 0.65}}}, "ground_state": {"method": "r²SCAN+U", "program": "dft", "energy_above_hull_meV_per_atom": 7, "magnetic_order": "ferromagnetic", "kind_of_order_is_decided_in_this_method": false}, "notes_on_the_results": {"notes": ["The remaining notes are on the crystal's structure and ground state.", "The magnetic order is undecided, since the lowest states are too close to rank with confidence."]}, "run_times": {"this_property": ["r²SCAN+U single point with electric field gradients (18 atoms, 196 k-points, spin-polarised): 14 s on 16 vCPUs (Intel Xeon)."]}}